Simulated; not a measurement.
{"formula": "TaNb", "space_group": "Pm-3m", "property": "plasma frequency and Fermi velocity", "method": {"name": "r²SCAN", "program": "The DFT code and BoltzTraP2 26.3.1", "known_error": "In our tests on 28 metals, its plasma frequencies missed the measured ones by 13% in the median and were mostly too high, most of all in the magnets Fe and FeSn, at 1.7 and 2.6 times the measured."}, "notes": ["BoltzTraP2 interpolated the bands from 204 irreducible k-points. The sums over the Fermi surface are at 300 K, without spin–orbit coupling. The plasma frequency is Drude's, unscreened. All electrons are taken to have one mean free path λ, which isn't calculated. Correlations that make electrons heavier are left out."], "values": {"plasma_frequency_eV": 8.93, "rms_fermi_velocity_1e5_m_per_s": 6.46, "resistivity_times_mean_free_path_1e-16_ohm_m2": 4.18}, "structure": {"cell": {"a": 3.305}, "sites": [["Ta", "1a", 0, 0, 0], ["Nb", "1b", 0.5, 0.5, 0.5]], "relaxed_in": "r²SCAN", "starting_structure": "a calculated one from the Open Quantum Materials Database"}, "ground_state": {"method": "r²SCAN", "program": "dft", "energy_above_hull_meV_per_atom": 11, "magnetic_order": "none"}, "notes_on_the_results": {"notes": ["On their own k-mesh, these sums have 1.32 states per eV and atom at the Fermi level."]}, "run_times": {"this_property": ["r²SCAN single point with band energies, 3 runs (2 atoms, 1,372 k-points): from 4 s (bands at 85 k-points) to 5 s (bands at 320 k-points) on 4 vCPUs (AMD EPYC), summing to 14 s.", "BoltzTraP2, band interpolation and Boltzmann transport, 2 runs (2 atoms, 3 bands): 9 s (85 irreducible k-points) and 10 s (204 irreducible k-points) on 4 vCPUs (AMD EPYC).", "Together these used 2.2 vCPU-minutes."]}}